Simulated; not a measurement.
{"formula": "Ca4BiSbS", "space_group": "Cmcm", "property": "refractive index and optical absorption", "method": {"name": "r²SCAN+rVV10 by independent particles, moved to HSE06's gap, without excitons, local fields, phonons or spin–orbit coupling", "program": "dft", "known_error": "In our tests on 54 crystals with direct gaps over 1.2 eV, it missed the refractive index measured below the gap by 3% on average, while Abbe numbers were about a quarter too high, and absorption near the edge was often only half the measured."}, "notes": ["If p, d or f levels of Bi and Sb form a band edge, spin–orbit coupling mixes them, which can brighten a weak or forbidden transition, though not one that parity forbids.", "The onsets share the error of HSE06's gap. In our tests on 56 compounds of Tl, Pb or Bi, HSE06 without spin–orbit coupling missed the measured gap by 0.5 eV on average, and was usually too wide.", "The remaining notes are on the crystal's structure and ground state.", "Without spin–orbit coupling, the gap in r²SCAN+rVV10 of a compound of Pb, Bi or Po can be far wider than the real one, as it is in PbTe and Bi₂Te₃.", "With spin–orbit coupling a gap in r²SCAN+rVV10 is usually too narrow, so it needn't be nearer the real one than the gap without."], "caution": "Some of these results are doubtful; see the notes after them.", "structure": {"cell": {"a": 7.269, "b": 16.442, "c": 7.266}, "sites": [["Ca", "4c", 0, 0.0736, 0.25], ["Ca", "4c", 0, 0.4229, 0.25], ["Ca", "8d", 0.25, 0.25, 0], ["Bi", "4c", 0, 0.6135, 0.25], ["Sb", "4c", 0, 0.8842, 0.25], ["S", "4c", 0, 0.2486, 0.25]], "relaxed_in": "r²SCAN+rVV10", "starting_structure": "a calculated one from the Alexandria database"}, "values": {"refractive_index_at_long_wavelengths": 2.96, "electronic_permittivity": 8.79, "refractive_index_at_589_nm": 3.88, "refractive_index_at_589_nm_by_polarisation": {"along a": 4.07, "along b": 3.51, "along c": 4.07}, "birefringence_at_long_wavelengths": 0.17, "birefringence_at_589_nm": 0.557, "abbe_number": null, "onset_of_direct_absorption_at_1_per_μm_eV": 1.75, "onset_above_band_gap_eV": 0.37, "onset_of_direct_absorption_at_10_per_μm_eV": 2.02, "direct_absorption_at_589_nm_per_μm": 13, "efficiency_of_an_ideal_solar_cell_0.5_μm_thick_by_direct_absorption_percent": 21.3}, "ground_state": {"method": "r²SCAN+rVV10", "program": "dft", "energy_above_hull_meV_per_atom": 81, "magnetic_order": "none"}, "notes_on_the_results": {"notes": ["Every transition is moved up by 0.27 eV, which makes the least direct gap 1.50 eV, as in HSE06. The band gap in HSE06 is 1.38 eV, and without phonons nothing is absorbed between the two.", "The transition across r²SCAN+rVV10's least direct gap, at Γ, is forbidden or nearly so: its Kane energy 2|p|²/m is under 0.01 eV. The first transition at that point whose mean Kane energy is 1 eV or more lies 0.21 eV higher.", "The polarisations' onsets lie close together: their spread, from where one reaches 1 per μm to where all do, is 0.03 eV.", "Up to 8 eV, the mean ε₂, smoothed by 0.1 eV, has peaks of 13 at 3.7 eV and 12 at 4.4 eV.", "Light of 589 nm lies above the direct gap, so the index there is the real part of a complex one, which we haven't tested and which can change fast with the wavelength. The mean index doesn't rise from 656 nm to 486, where it is 3.83 and 3.72, so it has no Abbe number.", "Sunlight (AM1.5G) offers 33.7 mA/cm² above the band gap of 1.38 eV, of which a film 500 nm thick on a mirror, with no reflection at its front, absorbs 21.6 by direct transitions. With only the radiative loss of a perfect absorber with that gap, a film's efficiency would be 21.3%.", "Spin–orbit coupling, which is left out, narrows the least direct gap by 0.33 eV, and may move the onsets by as much. A solar cell's efficiency could be far from this one."]}, "run_times": {"this_property": ["HSE06 single point with band energies (14 atoms, 36 k-points, bands at 1 k-point): 24 s on 16 vCPUs (AMD EPYC).", "r²SCAN+rVV10 single point with independent-particle optics (14 atoms, 36 k-points, 192 bands, k·p interpolation between the k-points): 2.2 min on 4 vCPUs (AMD EPYC).", "r²SCAN+rVV10 single point with independent-particle optics (14 atoms, 36 k-points, 1 k-point for the optics, 63 empty bands): 34 s on 4 vCPUs (AMD EPYC).", "Together these used 17 vCPU-minutes."]}}